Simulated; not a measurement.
{"formula": "RbK3In2Br6", "space_group": "C2/m", "property": "band gap", "method": {"name": "HSE06, without phonons or spin–orbit coupling, but for the values that name the coupling", "program": "dft", "known_error": "In our tests on 31 oxides and halides of Zn, Cd, Ga, In, Ge, Sn or Sb, HSE06's gap was nearly always narrower than the measured one, by 0.55 eV on average."}, "notes": ["Coordinates of k are in the reciprocal axes of the conventional cell."], "values": {"band_gap_eV": 3.81, "gap_type": "direct", "valence_top_at": "zone-boundary point k = (1, 0, −0.5)", "conduction_bottom_at": "zone-boundary point k = (1, 0, −0.5)", "least_direct_gap_eV": 3.81, "band_gap_with_spin_orbit_eV": 3.77}, "structure": {"cell": {"a": 20.42, "b": 4.653, "c": 9.38, "beta": 104.08}, "sites": [["Rb", "2a", 0, 0, 0], ["K", "2c", 0, 0, 0.5], ["K", "4i", 0.3332, 0, 0.168], ["In", "4i", 0.3324, 0, 0.6655], ["Br", "4i", 0.1661, 0, 0.5857], ["Br", "4i", 0.1701, 0, 0.0816], ["Br", "4i", 0.4989, 0, 0.2594]], "relaxed_in": "r²SCAN+rVV10", "starting_structure": "a calculated one from the Alexandria database"}, "ground_state": {"method": "r²SCAN+rVV10", "program": "dft", "energy_above_hull_meV_per_atom": 37, "band_gap_eV": 3.31, "magnetic_order": "none"}, "notes_on_the_results": {"notes": ["The gap with spin–orbit coupling is HSE06's, less the 0.04 eV that the coupling takes from the gap in r²SCAN on this structure."]}, "run_times": {"this_property": ["HSE06 single point with band energies (12 atoms, 15 k-points, bands at 6 k-points): 19 s on 16 vCPUs (Intel Xeon).", "r²SCAN single point, 2 runs (12 atoms): 13 s (24 k-points) and 20 s (96 k-points) on 4 vCPUs (Intel Xeon).", "r²SCAN single point with band energies (12 atoms, 24 k-points, bands at 76 k-points): 9 s on 16 vCPUs (Intel Xeon).", "r²SCAN single point with band energies, 2 runs (12 atoms, 24 k-points): 12 s (bands at 15 k-points) and 15 s (bands at 32 k-points) on 4 vCPUs (Intel Xeon).", "r²SCAN+SOC single point with band energies (12 atoms, 24 k-points, with a search for the band edges over many further k-points): 16 s on 16 vCPUs (Intel Xeon).", "Together these used 16 vCPU-minutes.", "Of these, the runs added for a study of the band edges with spin–orbit coupling (methods run: r²SCAN, r²SCAN+SOC) used 11 vCPU-minutes.", "A calculation may also rest on runs that weren't added for it."]}}